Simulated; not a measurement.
{"formula": "LiFeO2", "space_group": "I4_1/amd", "property": "Bader charges", "method": {"name": "r²SCAN+U (U = 2.5 eV on Fe), with Bader's analysis of the density", "program": "our DFT code", "known_error": "In our tests on over 100 crystals, our DFT code's and VASP's mean charges of an element differed by 0.01 e in the median, and by about 0.3 e at most, in perchlorates, where our DFT code's match a calculation with all the electrons."}, "notes": ["A Bader charge is not an oxidation state: in a salt it's usually smaller, and in an alloy it also counts how the atoms share the space.", "Our own script averages the atoms' charges, and gives any maximum of the density on a bond between two like atoms of a non-metal or metalloid to those atoms.", "The remaining notes are on the crystal's structure and ground state.", "In our tests on oxides, the gap in r²SCAN with a U missed measured ones by 0.5 eV on average, and was about as often too wide as too narrow.", "r²SCAN+U can choose the wrong magnetic order, or give one to a crystal that really has none."], "values": {"mean_charges_e": {"Li": 0.9, "Fe": 1.89, "O": -1.39}, "mean_basin_volumes_Å3": {"Li": 2.9, "Fe": 7.4, "O": 12.8}}, "structure": {"origin_choice": 2, "cell": {"a": 4.05, "c": 8.733}, "sites": [["Li", "4a", 0, 0.75, 0.125], ["Fe", "4b", 0, 0.25, 0.375], ["O", "8e", 0, 0.25, 0.1433]], "relaxed_in": "r²SCAN+U (U = 2.5 eV on Fe)", "starting_structure": "a calculated one from the Materials Project"}, "ground_state": {"method": "r²SCAN+U", "program": "our DFT code", "energy_above_hull_meV_per_atom": 0, "magnetic_order": "antiferromagnetic"}, "run_times": {"this_property": ["Our DFT code, r²SCAN+U single point with Bader charges (16 atoms, 280 k-points, spin-polarised): 27 s on 16 vCPUs (AMD EPYC)."]}}